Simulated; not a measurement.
{"formula": "Ra2MnPaO6", "space_group": "I4/mmm", "property": "orbital make-up of the electronic states", "method": {"name": "r²SCAN+U (U = 1.7 eV on Mn), with Löwdin's projections of the states", "program": "our DFT code", "known_error": "In our tests on eleven compounds of Cr to Ni, VASP's U, which acts on other orbitals than our DFT code's, gave the d states 1 to 9 points more of the valence edge, in one made the lowest empty state another band's, and moved the d states' centre up by up to 0.4 eV and the anion's p down by up to 0.6 in the five where those were compared, while another choice of orbitals often changes a share by 10 to 60% of itself."}, "notes": ["Our DFT code projects the states on free atoms' orbitals, made orthogonal by Löwdin's method, and our own script averages over energy, so counts and shares are approximate.", "A shell's centre is the mean energy of the middle 80% of its filled states, over all its element's atoms, and its marks are the means around their 10% and 90% points. Its count includes its share of the bonds, so a formally empty shell has one too.", "What a shell has below the lowest energy that is counted, as in the 2s bands of N, O and F, is left out, so its count can be short.", "Energies are from the valence-band top, and states are counted down to −12 eV. A shell may have gaps between its marks, so its centre is a mean and needn't be a level. Weight in a distant band can pull a mark far out, and the centre too.", "The U lowers the filled states of the shell that it acts on and raises the empty ones, so these figures depend on its size.", "In reality the 5f states of Pa are much changed by spin–orbit coupling and by correlation, which are left out, so their figures are only a rough guide.", "The shares of the highest filled and the lowest empty state are means over any states that are degenerate with them. Those within 0.3 eV can differ, since a flatter band nearby can outweigh that state.", "The rest of the states lies in shells that aren't named, such as most elements' outer s, or in no orbital, as between the atoms. Most metals' empty p shells aren't projected on, so their neighbours' counts and shares take in part of that weight.", "The empty d shell of Ra is projected on for the shares, and not for the counts.", "The d shells of Ra and Pa are wide enough to take in part of the neighbours' states, so their weight in the filled states can be too high.", "The remaining notes are on the crystal's structure and ground state.", "Nearly all the compounds of Ra from which the hull is built are copies of like elements' compounds, so a missing competing phase is likelier than usual.", "Few compounds of Pa have been made, so a missing competing phase is likelier than usual.", "In our tests on oxides, the gap in r²SCAN with a U missed measured ones by 0.5 eV on average, and was about as often too wide as too narrow.", "r²SCAN+U can choose the wrong magnetic order, or give one to a crystal that really has none.", "With a U, an order of the d orbitals can distort a crystal far more than it really does."], "caution": "The crystal's structure or ground state is in some doubt; see the notes after the results.", "values": {"filled_shells": {"Mn 3d": {"electrons_per_atom": 4.9, "centre_eV": -3.61, "lower_mark_eV": -5.1, "upper_mark_eV": -1.2}, "Pa 6d": {"electrons_per_atom": 1.8, "centre_eV": -3.76, "lower_mark_eV": -8.2, "upper_mark_eV": -2.4}, "Pa 5f": {"electrons_per_atom": 1.6, "centre_eV": -2.44, "lower_mark_eV": -3.8, "upper_mark_eV": -1.2}, "O 2p": {"electrons_per_atom": 5.0, "centre_eV": -2.61, "lower_mark_eV": -4.5, "upper_mark_eV": -1.2}}, "shares_within_0.3_eV_of_the_valence_band_top_percent": {"O 2p": 55, "Mn 3d": 25, "Pa 5f": 12, "the rest": 7}, "shares_within_0.3_eV_of_the_conduction_band_bottom_percent": {"Mn 3d": 49, "O 2p": 29, "Pa 5f": 11, "Pa 6d": 2, "the rest": 8}, "shares_of_the_highest_filled_state_percent": {"O 2p": 55, "Mn 3d": 24, "Pa 5f": 14, "the rest": 7}, "shares_of_the_lowest_empty_state_percent": {"Mn 3d": 58, "O 2p": 27, "Pa 6d": 5, "Ra 6d": 1, "the rest": 10}}, "structure": {"cell": {"a": 5.898, "c": 8.987}, "sites": [["Ra", "4d", 0, 0.5, 0.25], ["Mn", "2a", 0, 0, 0], ["Pa", "2b", 0, 0, 0.5], ["O", "4e", 0, 0, 0.2661], ["O", "8h", 0.2343, 0.2343, 0]], "relaxed_in": "r²SCAN+U (U = 1.7 eV on Mn)", "starting_structure": "a guess, made by putting other elements into another crystal's structure, with its cell estimated from like compounds, by learned potentials and a fit to DFT's volumes"}, "ground_state": {"method": "r²SCAN+U", "program": "our DFT code", "energy_above_hull_meV_per_atom": 0, "magnetic_order": "antiferromagnetic"}, "notes_on_the_results": {"notes": ["The remaining notes are on the crystal's structure and ground state.", "The crystal's relaxation began in space group Fm-3m with 10 atoms in the primitive cell, and didn't keep that symmetry.", "In rougher runs, whose k-points may differ, another magnetic order lies only 1.0 meV per Mn above the one that is given, and has a gap in r²SCAN+U that is about 0.3 eV wider.", "The electrons with a U may settle in several states, and this is the lowest that a search found in this cell."]}, "run_times": {"this_property": ["Our DFT code, r²SCAN+U single point with density of states, 2 runs (20 atoms, 48 k-points, 567-point k-mesh for the density of states, spin-polarised): 1.7 to 2.2 min each on 16 vCPUs (Intel Xeon).", "Of these, the runs added for the analysis of the shells (methods run: r²SCAN+U) used 36 vCPU-minutes.", "Of these, the runs added for the analysis of the band edges (methods run: r²SCAN+U) used 27 vCPU-minutes.", "A calculation may also rest on runs that weren't added for it."]}}